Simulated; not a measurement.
{"formula": "Ba2InGe", "space_group": "P2_1/m", "property": "orbital make-up of the electronic states", "method": {"name": "r²SCAN, with Löwdin's projections of the states", "program": "our DFT code", "known_error": "In our tests on 61 crystals, our DFT code and VASP agreed within 0.05 eV on a centre and 1 point on a share nine times in ten, but another choice of orbitals often changes a share by 10 to 60% of itself, and typically moves a centre by 0.1 eV, or by 0.3 for an early metal's d and 0.7 for a metal's p."}, "notes": ["Our DFT code projects the states on free atoms' orbitals, made orthogonal by Löwdin's method, and our own script averages over energy, so counts and shares are approximate.", "A shell's centre is the mean energy of the middle 80% of its filled states, over all its element's atoms, and its marks are the means around their 10% and 90% points. Its count includes its share of the bonds, so a formally empty shell has one too.", "Energies are from the valence-band top, and states are counted down to −17 eV. A shell may have gaps between its marks, so its centre is a mean and needn't be a level. Weight in a distant band can pull a mark far out, and the centre too.", "The shares of the highest filled and the lowest empty state are means over any states that are degenerate with them. Those within 0.3 eV can differ, since a flatter band nearby can outweigh that state.", "The rest of the states lies in shells that aren't named, such as most elements' outer s, or in no orbital, as between the atoms. Most metals' empty p shells aren't projected on, so their neighbours' counts and shares take in part of that weight.", "The empty d shell of Ba is projected on for the shares, and not for the counts.", "The d shell of Ba is wide enough to take in part of the neighbours' states, so its weight in the filled states can be too high.", "These states are calculated without spin–orbit coupling, which would split Ba 5p and In 5p.", "The remaining notes are on the crystal's structure and ground state.", "r²SCAN can choose the wrong magnetic order, or give one to a crystal that really has none."], "caution": "The crystal's structure or ground state is in some doubt; see the notes after the results.", "structure": {"cell": {"a": 6.889, "b": 4.576, "c": 9.978, "beta": 107.75}, "sites": [["Ba", "2e", 0.1944, 0.25, 0.4229], ["Ba", "2e", 0.7186, 0.25, 0.9378], ["In", "2e", 0.6469, 0.25, 0.2819], ["Ge", "2e", 0.1522, 0.25, 0.7849]], "relaxed_in": "r²SCAN", "starting_structure": "a calculated one from the Alexandria database"}, "values": {"filled_shells": {"Ba 5p": {"electrons_per_atom": 6.0, "centre_eV": -13.96, "lower_mark_eV": -14.3, "upper_mark_eV": -13.8}, "In 5s": {"electrons_per_atom": 1.5, "centre_eV": -4.94, "lower_mark_eV": -7.8, "upper_mark_eV": -2.6}, "In 5p": {"electrons_per_atom": 2.6, "centre_eV": -1.49, "lower_mark_eV": -7.7, "upper_mark_eV": -0.3}, "Ge 4s": {"electrons_per_atom": 1.6, "centre_eV": -7.57, "lower_mark_eV": -8.2, "upper_mark_eV": -4.5}, "Ge 4p": {"electrons_per_atom": 3.7, "centre_eV": -1.32, "lower_mark_eV": -4.2, "upper_mark_eV": -0.4}}, "shares_within_0.3_eV_of_the_valence_band_top_percent": {"Ba 5d": 40, "In 5p": 30, "Ge 4p": 23, "In 5s": 1, "the rest": 6}, "shares_within_0.3_eV_of_the_conduction_band_bottom_percent": {"Ba 5d": 54, "In 5p": 31, "Ge 4p": 7, "In 5s": 1, "Ge 4s": 1, "the rest": 6}, "shares_of_the_highest_filled_state_percent": {"Ge 4p": 48, "In 5p": 28, "Ba 5d": 10, "In 5s": 3, "the rest": 11}, "shares_of_the_lowest_empty_state_percent": {"Ba 5d": 49, "In 5p": 42, "Ge 4p": 2, "the rest": 6}}, "ground_state": {"method": "r²SCAN", "program": "our DFT code", "energy_above_hull_meV_per_atom": 22, "magnetic_order": "antiferromagnetic"}, "notes_on_the_results": {"notes": ["The highest energy at which Ba 5p holds most of the states is −13.73 eV, and the next band begins 5.25 eV above that.", "The remaining notes are on the crystal's structure and ground state.", "In r²SCAN, a gap as narrow as this crystal's is often half the real one, or less."]}, "run_times": {"this_property": ["Our DFT code, r²SCAN single point with density of states, 2 runs (8 atoms, 105 k-points, 648-point k-mesh for the density of states, spin-polarised): 1.9 to 2.2 min each on 16 vCPUs (AMD EPYC).", "Of these, the runs added for the analysis of the shells (methods run: r²SCAN) used 30 vCPU-minutes.", "Of these, the runs added for the analysis of the band edges (methods run: r²SCAN) used 35 vCPU-minutes.", "A calculation may also rest on runs that weren't added for it."]}}